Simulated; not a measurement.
{"material": "amorphous Si₇₉Zr₂₁ oxynitride with 56% N", "family": "silicate glasses and oxynitrides", "design": {"base": "Si", "second": "Zr", "second_percent": 21, "third": null, "third_percent": 0, "fourth": null, "fourth_percent": 0, "nitrogen": 56}, "nominal_atomic_percent": {"N": 34.15, "O": 26.83, "Si": 30.83, "Zr": 8.2}, "method": "One cell of this glass, which learned potentials quenched from the melt and DFT then relaxed. One cell's values scatter about the glass's. Springs kept the hot anions from pairing. So fast a quench leaves more disorder than a real glass has, and the composition may really crystallise or unmix. VASP then calculated the cells in r²SCAN+rVV10 at one k-point, without spin. A cell counts as relaxed if no force is over 0.15 eV/Å. A learned potential proposes how the ions follow a strain or a field, and directions in which it slides are pinned. That can leave one cell's modulus a fifth too high. The moduli are Voigt's averages, an upper bound. Neighbours are counted within 1.32 times the cation's usual distance to its three nearest anions, and their means are over the cations. The mean bond length averages each kind of bond's median. The formation energy is from the elements' crystals and molecules, whose runs had their own cutoff and k-meshes, with no correction. The electrons' responses are plain r²SCAN's. The spectrum is of independent electrons on a finer mesh, with the empty bands raised by HSE06's shift. Tauc's line is fitted where α is 30,000 to 200,000 per cm, and no gap is given where it ends well below the cells' lowest transitions. The index is at 633 nm, from ε∞ in a finite field, with that spectrum's dispersion.", "check_against_measurements": {"summary": "Against measurements on dense films and bulk glasses of oxides and oxynitrides, this method's mean error, and its root-mean-square error in a change, were: density 1% low and 5% (45 cases); Young's modulus 18% low and 21% (29 cases); index 1% high and 3% (34 cases); dielectric constant κ 3% low and 37% (76 cases); Tauc gap 13% low and 23% (31 cases, and 1 with no value). Over amorphous materials of all sorts, they were 1% high and 2% for 50 bond lengths, and 1% high and 13% for 53 coordination numbers. No formation energy or thermal conductivity was compared.", "properties": {"density": {"bar": "met", "least_change_taken_as_resolved": "12%"}, "Young's modulus": {"bar": "missed, with an error in a change of 21% (23% among films), against a bar of 11% and 64% for predicting no change", "least_change_taken_as_resolved": "26%"}, "refractive index": {"bar": "missed, with an error in a change of 4.1% among films, against a bar of 3.5% and 19% for predicting no change", "least_change_taken_as_resolved": "7%"}, "dielectric constant κ": {"bar": "missed, with an error in a change of 37% (45% among films), against a bar of 15% and 90% for predicting no change", "least_change_taken_as_resolved": "45%"}, "Tauc gap": {"bar": "missed, with an error in a change of 23%, against a bar of 9% and 39% for predicting no change", "least_change_taken_as_resolved": "26%"}, "mean bond length": {"bar": "missed, with an error in a change of 2.7% among films, against a bar of 2% and 22% for predicting no change", "least_change_taken_as_resolved": "4%"}, "mean coordination number": {"bar": "missed, with an error in a change of 13% (15% among films), against a bar of 10% and 69% for predicting no change", "least_change_taken_as_resolved": "17%"}}}, "atoms_in_the_cell": {"N": 36, "O": 28, "Si": 32, "Zr": 9}, "density_g_per_cm3": 3.341, "youngs_modulus_gpa": 139.107, "mean_coordination": 4.317, "mean_bond_length_angstrom": 1.816, "formation_energy_ev_per_atom": -1.951, "bulk_modulus_gpa": 98.464, "shear_modulus_gpa": 55.003, "failures": [], "structure_from_the_learned_potential": {"cubic_cell_side_angstrom": 11.023, "positions_angstrom": {"N": [[3.352, 6.163, 4.717], [3.12, 3.562, 0.684], [8.281, 5.016, 9.001], [5.415, 4.293, 9.989], [4.917, 1.67, 0.056], [5.163, 2.22, 2.917], [9.264, 0.123, 5.092], [0.028, 1.973, 4.471], [7.872, 6.341, 6.284], [3.704, 0.206, 4.623], [0.43, 4.497, 4.429], [2.176, 6.699, 7.115], [8.409, 0.236, 10.695], [0.527, 4.433, 10.876], [7.629, 2.611, 4.56], [7.129, 1.209, 6.54], [0.04, 6.009, 8.989], [4.805, 6.781, 6.995], [9.203, 3.816, 2.568], [4.943, 10.573, 1.84], [5.208, 1.889, 8.28], [10.669, 6.942, 6.358], [2.505, 0.478, 0.697], [3.717, 6.309, 10.433], [2.745, 1.396, 7.038], [9.896, 0.835, 2.294], [2.69, 8.833, 2.353], [2.797, 2.957, 3.932], [3.044, 9.271, 10.689], [0.596, 7.593, 3.222], [7.316, 2.651, 9.929], [1.223, 7.281, 0.297], [6.499, 7.99, 3.786], [2.131, 5.534, 2.116], [1.32, 0.002, 9.019], [4.868, 2.581, 5.647]], "O": [[2.043, 8.409, 5.121], [0.371, 9.91, 0.319], [8.827, 8.926, 6.707], [0.746, 3.03, 2.087], [9.452, 4.103, 6.913], [6.77, 10.527, 8.723], [7.643, 4.702, 0.656], [5.102, 5.029, 1.645], [3.466, 3.931, 7.625], [7.142, 1.778, 1.463], [6.777, 4.05, 6.875], [0.63, 10.345, 3.787], [2.653, 9.767, 7.037], [0.785, 8.487, 8.498], [8.14, 6.172, 2.684], [8.536, 8.756, 2.035], [9.209, 0.006, 8.038], [0.179, 10.259, 6.608], [9.137, 7.84, 4.394], [0.454, 2.57, 8.277], [6.722, 10.977, 4.082], [8.914, 9.024, 9.91], [9.853, 6.208, 0.669], [4.504, 8.484, 5.293], [4.95, 10.668, 6.899], [5.865, 4.859, 4.112], [2.638, 2.184, 9.619], [9.571, 2.587, 0.271]], "Si": [[1.666, 10.462, 10.594], [3.223, 1.922, 0.077], [3.462, 10.99, 6.307], [0.158, 6.089, 10.691], [5.527, 1.164, 1.598], [4.321, 4.838, 0.228], [6.546, 2.731, 5.956], [3.424, 10.058, 1.268], [1.605, 4.212, 1.118], [8.313, 10.378, 9.255], [8.119, 1.774, 0.075], [9.112, 7.487, 5.974], [10.095, 2.461, 1.858], [5.62, 2.521, 9.777], [1.164, 3.07, 3.863], [3.38, 7.447, 5.953], [8.049, 7.763, 3.195], [8.068, 4.993, 7.309], [10.485, 0.464, 3.864], [1.641, 7.185, 1.999], [0.599, 7.025, 7.742], [4.035, 2.524, 7.152], [7.204, 4.376, 10.105], [2.754, 7.625, 10.709], [9.587, 10.359, 6.607], [7.719, 0.835, 4.966], [1.217, 9.862, 7.773], [6.065, 0.495, 7.662], [1.508, 8.993, 3.686], [4.081, 1.849, 4.247], [8.907, 5.27, 1.595], [1.727, 1.565, 8.428]], "Zr": [[9.474, 9.861, 0.719], [3.786, 4.781, 3.363], [6.785, 3.638, 2.815], [5.244, 9.693, 3.823], [5.941, 6.636, 5.255], [3.757, 5.755, 8.223], [10.371, 4.018, 9.057], [1.08, 6.374, 4.897], [9.745, 3.521, 4.915]]}}, "structure_relaxed_by_dft": {"cubic_cell_side_angstrom": 10.992, "positions_angstrom": {"N": [[3.332, 6.145, 4.721], [3.109, 3.56, 0.679], [8.241, 5.036, 8.988], [5.387, 4.278, 9.95], [4.904, 1.661, 0.048], [5.15, 2.21, 2.9], [9.246, 0.107, 5.07], [0.008, 1.979, 4.456], [7.848, 6.324, 6.259], [3.681, 0.194, 4.596], [0.418, 4.486, 4.435], [2.174, 6.671, 7.101], [8.387, 0.221, 10.657], [0.517, 4.426, 10.862], [7.606, 2.607, 4.539], [7.124, 1.203, 6.522], [0.042, 5.971, 8.964], [4.779, 6.77, 6.99], [9.183, 3.802, 2.553], [4.949, 10.539, 1.823], [5.191, 1.868, 8.245], [10.643, 6.931, 6.335], [2.493, 0.493, 0.711], [3.715, 6.311, 10.41], [2.73, 1.381, 7.007], [9.867, 0.825, 2.275], [2.703, 8.816, 2.352], [2.791, 2.956, 3.912], [3.035, 9.267, 10.664], [0.599, 7.594, 3.218], [7.298, 2.648, 9.89], [1.224, 7.267, 0.293], [6.457, 7.954, 3.767], [2.118, 5.524, 2.124], [1.301, 0.004, 8.994], [4.852, 2.57, 5.625]], "O": [[2.049, 8.393, 5.118], [0.38, 9.874, 0.328], [8.787, 8.903, 6.692], [0.746, 3.018, 2.09], [9.419, 4.097, 6.912], [6.755, 10.466, 8.685], [7.607, 4.674, 0.667], [5.086, 5.034, 1.636], [3.447, 3.916, 7.608], [7.133, 1.776, 1.448], [6.752, 4.04, 6.86], [0.656, 10.337, 3.778], [2.668, 9.713, 7.049], [0.791, 8.444, 8.493], [8.105, 6.143, 2.68], [8.471, 8.72, 2.011], [9.197, 0.015, 8.014], [0.192, 10.206, 6.585], [9.1, 7.823, 4.375], [0.44, 2.559, 8.236], [6.715, 10.946, 4.053], [8.902, 8.98, 9.885], [9.812, 6.201, 0.669], [4.508, 8.455, 5.28], [4.947, 10.628, 6.85], [5.851, 4.848, 4.1], [2.623, 2.178, 9.59], [9.558, 2.578, 0.253]], "Si": [[1.664, 10.448, 10.569], [3.213, 1.924, 0.081], [3.448, 10.939, 6.279], [0.154, 6.082, 10.665], [5.521, 1.161, 1.586], [4.297, 4.839, 0.22], [6.527, 2.722, 5.936], [3.423, 10.038, 1.257], [1.6, 4.21, 1.123], [8.298, 10.334, 9.223], [8.105, 1.761, 0.056], [9.086, 7.468, 5.958], [10.072, 2.454, 1.851], [5.601, 2.506, 9.738], [1.158, 3.062, 3.864], [3.362, 7.451, 5.962], [8.008, 7.729, 3.181], [8.036, 4.993, 7.303], [10.458, 0.464, 3.847], [1.642, 7.179, 1.99], [0.597, 6.986, 7.728], [4.02, 2.511, 7.124], [7.174, 4.372, 10.075], [2.74, 7.624, 10.645], [9.569, 10.327, 6.583], [7.711, 0.835, 4.948], [1.217, 9.818, 7.765], [6.055, 0.481, 7.633], [1.523, 8.98, 3.68], [4.065, 1.839, 4.227], [8.883, 5.245, 1.593], [1.719, 1.559, 8.395]], "Zr": [[9.456, 9.817, 0.722], [3.781, 4.777, 3.364], [6.762, 3.639, 2.78], [5.231, 9.664, 3.802], [5.911, 6.613, 5.258], [3.751, 5.734, 8.235], [10.329, 3.984, 9.058], [1.088, 6.357, 4.881], [9.696, 3.531, 4.913]]}}, "run_times": ["melt and quench on the learned potential PET-MAD-S 1.6 (with VASP's single points, to correct its pressure), 6 runs (100 to 105 atoms): 4,110 to 6,162 s each on 4 vCPUs (AMD EPYC, Intel Xeon).", "r²SCAN+rVV10 relaxation in VASP, 6 runs (100 to 105 atoms): 345 to 491 s each on 16 vCPUs (AMD EPYC).", "r²SCAN response to a field in VASP, 4 runs (100 to 105 atoms): 1,441 to 1,636 s each on 16 vCPUs (AMD EPYC).", "r²SCAN+rVV10 force constants in VASP, 4 runs (100 to 105 atoms): 414 to 566 s each on 16 vCPUs (AMD EPYC, Intel Xeon).", "r²SCAN+rVV10 elastic constants in VASP, 6 runs (100 to 105 atoms): 651 to 5,944 s each on 16 vCPUs (AMD EPYC, Intel Xeon).", "HSE06 levels in VASP, 4 runs (100 to 105 atoms): 132 to 183 s each on 16 vCPUs (AMD EPYC, Intel Xeon).", "r²SCAN optical spectrum in VASP, 4 runs (100 to 105 atoms): 463 to 571 s each on 16 vCPUs (AMD EPYC, Intel Xeon)."]}